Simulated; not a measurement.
{"formula": "Y2NiPd", "space_group": "Pmn2_1", "property": "plasma frequency and Fermi velocity", "method": {"name": "r²SCAN", "program": "The DFT code and BoltzTraP2 26.3.1", "known_error": "In our tests on 28 metals, its plasma frequencies missed the measured ones by 13% in the median and were mostly too high, most of all in the magnets Fe and FeSn, at 1.7 and 2.6 times the measured."}, "notes": ["BoltzTraP2 interpolated the bands from 216 irreducible k-points. The sums over the Fermi surface are at 300 K, without spin–orbit coupling. The plasma frequency is Drude's, unscreened. All electrons are taken to have one mean free path λ, which isn't calculated. Correlations that make electrons heavier are left out."], "caution": "The crystal's structure or ground state is in some doubt; see the notes after the results.", "values": {"plasma_frequency_eV": 3.62, "rms_fermi_velocity_1e5_m_per_s": 3.78, "resistivity_times_mean_free_path_1e-16_ohm_m2": 15.2, "lowest_plasma_frequency_eV": 2.96, "highest_plasma_frequency_eV": 4.12, "resistivity_times_mean_free_path_along_best_axis_1e-16_ohm_m2": 12.4, "resistivity_times_mean_free_path_along_worst_axis_1e-16_ohm_m2": 21.8}, "structure": {"cell": {"a": 4.348, "b": 7.082, "c": 5.512}, "sites": [["Y", "2a", 0, 0.0642, 0], ["Y", "2a", 0, 0.5728, 0.2255], ["Ni", "2a", 0, 0.2123, 0.5023], ["Pd", "2a", 0, 0.7099, 0.7261]], "relaxed_in": "r²SCAN", "starting_structure": "a calculated one from the Open Quantum Materials Database"}, "ground_state": {"method": "r²SCAN", "program": "dft", "energy_above_hull_meV_per_atom": 20, "magnetic_order": "none"}, "notes_on_the_results": {"notes": ["The plasma frequency is 4.12 eV along a, 3.68 along b and 2.96 along c, with a root mean square of 3.62. On their own k-mesh, these sums have 0.74 states per eV and atom at the Fermi level.", "The resistivity times λ is 12.4 × 10⁻¹⁶ Ω m² along a, 14.2 along b and 21.8 along c, with a harmonic mean of 15.2.", "The remaining notes are on the crystal's structure and ground state.", "Another structure of this formula, one from OQMD in space group P2_1/m, lies 8 meV per atom below the crystal."]}, "run_times": {"this_property": ["r²SCAN single point with band energies (8 atoms, 280 k-points, bands at 96 k-points): 48 s on 4 vCPUs (Intel Xeon).", "r²SCAN single point with band energies, 2 runs (8 atoms, 280 k-points): 9 s (bands at 216 k-points) and 18 s (bands at 320 k-points) on 16 vCPUs (AMD EPYC).", "BoltzTraP2, band interpolation and Boltzmann transport, 2 runs (8 atoms, 4 bands): 3 s (216 irreducible k-points) and 4 s (96 irreducible k-points) on 4 vCPUs.", "Together these used 11 vCPU-minutes."]}}